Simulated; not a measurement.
{"formula": "Ta6WFe", "space_group": "I4/mmm", "property": "plasma frequency and Fermi velocity", "method": {"name": "r²SCAN", "program": "The DFT code and BoltzTraP2 26.3.1", "known_error": "In our tests on 28 metals, its plasma frequencies missed the measured ones by 13% in the median and were mostly too high, most of all in the magnets Fe and FeSn, at 1.7 and 2.6 times the measured."}, "notes": ["BoltzTraP2 interpolated the bands from 2276 irreducible k-points. The sums over the Fermi surface are at 300 K, without spin–orbit coupling. The plasma frequency is Drude's, unscreened. All electrons are taken to have one mean free path λ, which isn't calculated. Correlations that make electrons heavier are left out.", "These are the figures of the magnetic order that is given, and can change much with that order.", "The remaining notes are on the crystal's structure and ground state.", "r²SCAN puts the magnetic metals Cr, Fe and Co too low in energy beside many of their compounds, so one that has been made can seem unstable, most of all where that element is among its competing phases.", "r²SCAN can give a metal moments that are too large, or that the real one lacks, and can choose the wrong order."], "caution": "The crystal's structure or ground state is in some doubt; see the notes after the results.", "structure": {"cell": {"a": 4.521, "c": 13.215}, "sites": [["Ta", "4e", 0, 0, 0.2487], ["Ta", "8g", 0, 0.5, 0.1182], ["W", "2a", 0, 0, 0], ["Fe", "2b", 0, 0, 0.5]], "relaxed_in": "r²SCAN", "starting_structure": "a guess, made by putting other elements into a known structure and scaling its cell"}, "values": {"plasma_frequency_eV": 5.1, "rms_fermi_velocity_1e5_m_per_s": 4.89, "resistivity_times_mean_free_path_1e-16_ohm_m2": 9.98, "lowest_plasma_frequency_eV": 3.77, "highest_plasma_frequency_eV": 5.65, "resistivity_times_mean_free_path_along_best_axis_1e-16_ohm_m2": 8.09, "resistivity_times_mean_free_path_along_worst_axis_1e-16_ohm_m2": 18.8}, "ground_state": {"method": "r²SCAN", "program": "dft", "energy_above_hull_meV_per_atom": 44, "magnetic_order": "antiferromagnetic", "kind_of_order_is_decided_in_this_method": false}, "notes_on_the_results": {"notes": ["The plasma frequency is 5.65 eV in the ab plane and 3.77 along c, with a root mean square of 5.10. On their own k-mesh, these sums have 0.70 states per eV and atom at the Fermi level.", "The resistivity times λ is 8.09 × 10⁻¹⁶ Ω m² in the ab plane and 18.8 along c, with a harmonic mean of 9.98.", "The remaining notes are on the crystal's structure and ground state.", "The magnetic order is undecided, since the lowest states are too close to rank with confidence."]}, "run_times": {"this_property": ["r²SCAN single point with band energies, 15 runs (16 atoms, 400 k-points, spin-polarised): from 48 s (bands at 60 k-points) to 1.9 min (bands at 320 k-points) on 16 vCPUs (AMD EPYC), summing to 19 min.", "BoltzTraP2, band interpolation and Boltzmann transport, 5 runs (16 atoms, 32 bands): from 8 s (60 irreducible k-points) to 55 s (2,276 irreducible k-points) on 4 vCPUs (AMD EPYC), summing to 1.7 min.", "Together these used 5.2 vCPU-hours."]}}